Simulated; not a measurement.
{"formula": "SrZnO2", "space_group": "Pnma", "property": "point defect", "of": {"defect": "O vacancy", "site": ["O", "4c", 0.0489, 0.25, 0.7418]}, "method": {"name": "DD-RSH-CAM supercell at one k-point, with the atoms relaxed from where r²SCAN left them after a search in PBEsol, and corrected for its size, with r²SCAN's changes of energy in a larger supercell of 192 atoms", "program": "VASP 6.6.1, with our DFT code for the band gap and the permittivities, and pydefect 0.10.1 for the correction", "known_error": "Seven anion vacancies' levels were 0.2 eV from measured ones on average; those tests had no larger supercell and no relaxation in the hybrid."}, "notes": ["VASP then relaxed the perfect cell and three of the defect's structures in DD-RSH-CAM, on the same lattice. The perfect cell's atoms moved by up to 0.03 Å, which gained 0.04 eV, and the defect's structures were given the same moves beforehand. The valence-band top is the perfect cell's highest level, moved by r²SCAN's step from its k-point to the true top, and the gap of 5.3 eV is DD-RSH-CAM's by our DFT code. DD-RSH-CAM's share of exact exchange falls from 100% at short range to 26% at long range, which is the inverse of the crystal's electronic permittivity, and is half way between at 0.3 Å.", "An element's sites are numbered in the order in which the structure lists them.", "In our tests on nine oxides of Zn, Cd or main-group metals, DD-RSH-CAM's gap was always wider than the measured one, by 0.7 eV on average. So this gap may be too wide, and levels may lie nearer one edge or both than is given.", "The remaining notes are on the crystal's structure and ground state.", "The gap in r²SCAN is typically 20 to 30% too narrow, by our tests."], "caution": "Some of these results are doubtful; see the notes after them.", "values": {"host_band_gap_eV": 5.32, "stable_charges": [2, 1, 0], "further_charges_may_be_stable": true, "transition_levels": [{"charges": "+2/+1", "above_valence_band_eV": 3.29, "below_conduction_band_eV": 2.03}, {"charges": "+1/0", "above_valence_band_eV": 3.67, "below_conduction_band_eV": 1.64}], "capture_of_a_carrier": {"charge_before": 1, "captures": "hole", "zero_phonon_line_eV": 3.29, "relaxation_energy_eV": 1.2, "mean_phonon_energy_meV": 44, "huang_rhys_factor": 27.0, "classical_barrier_to_nonradiative_capture_eV": 0.9, "emission_peak_if_radiative_eV": 2.08, "emission_width_at_300_K_eV": 0.65}}, "structure": {"cell": {"a": 5.818, "b": 3.337, "c": 11.331}, "sites": [["Sr", "4c", 0.1924, 0.25, 0.131], ["Zn", "4c", 0.2934, 0.25, 0.8688], ["O", "4c", 0.0489, 0.25, 0.7418], ["O", "4c", 0.2619, 0.25, 0.4585]], "relaxed_in": "r²SCAN", "starting_structure": "a measured one from the Crystallography Open Database"}, "ground_state": {"method": "r²SCAN", "program": "our DFT code", "energy_above_hull_meV_per_atom": 0, "magnetic_order": "none"}, "notes_on_the_results": {"notes": ["Charges from +2 to 0 were calculated, in a supercell of 96 atoms whose images lie 11.6 Å apart. There, at one mean-value k-point, away from Γ, VASP relaxed 14 defect structures with PBEsol, and then, with r²SCAN, the best at each charge that the defect held. A relaxation stops, often at its first step in the second functional, once it is predicted to gain under 4 meV more in the first or 8 meV in the second, and that gain is counted. One that runs out of steps may have up to 50 meV left. The size correction (after Kumagai and Oba) uses a static permittivity of 12.0 to 15.2 by axis. Each of two sites of O had its own search through the charges. The numbers here are for the site O1, on which the defect costs least in r²SCAN, to within 0.1 eV, in mid-gap.", "With r²SCAN, VASP also relaxed the states that are stable or nearly so in a larger supercell, of 192 atoms whose images lie 15.1 Å apart, and corrected them likewise. That changed their energies by −0.05 eV at +2, −0.03 eV at +1 and −0.05 eV at 0. DD-RSH-CAM wasn't run in that cell, and its energies at those charges are given the same changes.", "As the Fermi level rises through the gap, the defect's charge goes from +2 to +1, then 0. (+2/+1) lies 3.29 eV above the valence-band top and 2.03 eV below the conduction-band bottom. (+1/0) lies 3.67 eV above the valence-band top and 1.64 eV below the conduction-band bottom. No negative state was found to be stable in the gap.", "Counting from the valence-band top, the study from r²SCAN's energies, in HSE06's gap of 3.8 eV, has (+2/+1) at 2.22 eV; (+1/0) at 2.43 eV. That puts (+2/+1) 1.62 eV and (+1/0) 1.41 eV below HSE06's conduction-band bottom.", "At a charge of +2, its 2 nearest Zn (at first 1.95 to 2.02 Å away) move by 0.3 to 0.7 Å outwards. At a charge of +1, with one unpaired electron and 34% of the atoms' spin on one Zn, its 2 nearest Zn (at first 1.95 to 2.02 Å away) move by up to 0.7 Å outwards. At a charge of 0, its 2 nearest Zn (at first 1.95 to 2.02 Å away) move about 0.3 Å inwards.", "The defect's own relaxation in DD-RSH-CAM gained 0.03 eV at +2, 0.05 eV at +1 and 0.02 eV at 0.", "At a charge of +1 the defect can capture a hole from the valence-band top, which frees 3.29 eV. The atoms then move, by 4.0 amu^½ Å in mass-weighted distance, and give 1.20 eV to phonons, so the emission peaks at 2.08 eV. Of that relaxation, 0.33 eV is the correction for the cell's size, mostly for the ions' polarisation beyond it. The motion and its forces are only those within the cell. By the forces that set off that motion, the phonons' mean energy is 44 meV, and so the Huang–Rhys factor is 27. That makes the band 0.54 eV wide at half its height in the cold, and 0.65 eV at 300 K. The two states' parabolas cross 0.90 eV up, which is the classical barrier to capture without light. Any error in DD-RSH-CAM's gap passes into these energies. Stiff modes rule the phonons' mean energy, so the Huang–Rhys factor is a lower bound. This hybrid's light wasn't checked against measurement.", "No run was made at a negative charge, since the search stops where PBEsol shows no level of the defect's own for more electrons, so such a state isn't ruled out.", "The levels on the other site are only for information, and are from r²SCAN's energies in the first supercell, counted from HSE06's valence-band top. On O2 it costs 0.27 eV more in mid-gap, and has (+2/+1) at 1.97 eV; (+1/0) at 2.04 eV. Another site is within 0.1 eV of the cheapest somewhere in the gap, and its donor level may differ from the reported site's by over 0.25 eV, so the real crystal may have both sites' levels.", "The remaining notes are on the crystal's structure and ground state.", "Learned potentials relaxed some other structures of this formula and put them higher, and DFT didn't calculate them, so one may still be lower."]}, "run_times": {"this_property": ["Our DFT code, r²SCAN DFPT permittivity and Born charges with their ground state (16 atoms, 64 k-points, further k-points of its own for the field's response): 50 s on 4 vCPUs (Intel Xeon Platinum 8488C).", "Our DFT code, RPA@r²SCAN dielectric matrix at one q-point with its ground state (16 atoms, 4 k-points, 918 empty bands, 150 eV screening cutoff): 22 s on 16 vCPUs (AMD EPYC).", "Our DFT code, DD-RSH-CAM single point (16 atoms, 40 k-points): 1.7 min on 16 vCPUs (Intel Xeon).", "Our DFT code, DD-RSH-CAM's screened stand-in single point with band energies (16 atoms, 40 k-points, bands at 3 k-points): 51 s on 16 vCPUs (AMD EPYC).", "Our DFT code, r²SCAN single point (16 atoms, 40 k-points): 11 s on 4 vCPUs (Intel Xeon 6975P-C).", "Our DFT code, HSE06 single point with band energies (16 atoms, 40 k-points, bands at 3 k-points): 47 s on 16 vCPUs (AMD EPYC 9R45).", "Our DFT code, r²SCAN single point with band energies (16 atoms, 135 k-points, bands at 4 k-points): 17 s on 4 vCPUs (Intel Xeon 6975P-C).", "Our DFT code, r²SCAN DFPT Γ-point phonons, permittivity and Born charges with their ground state (16 atoms, 64 k-points, further k-points of its own for the field's response): 5 s on one H100 GPU.", "pydefect, finite-size charge corrections, 18 runs: 2 to 3 s each on 4 vCPUs, summing to 38 s.", "Its runs, timed or not, include those on the perfect crystal, and the semilocal search for the defect's structures."]}}